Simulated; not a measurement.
{"formula": "SrCoNiGe2", "space_group": "I-4m2", "property": "plasma frequency and Fermi velocity", "method": {"name": "r²SCAN", "program": "The DFT code and BoltzTraP2 26.3.1", "known_error": "In our tests on 28 metals, its plasma frequencies missed the measured ones by 13% in the median and were mostly too high, most of all in the magnets Fe and FeSn, at 1.7 and 2.6 times the measured."}, "notes": ["BoltzTraP2 interpolated the bands from 492 irreducible k-points. The sums over the Fermi surface are at 300 K, without spin–orbit coupling. The plasma frequency is Drude's, unscreened. All electrons are taken to have one mean free path λ, which isn't calculated. Correlations that make electrons heavier are left out.", "These are the figures of the magnetic order that is given, and can change much with that order.", "The remaining notes are on the crystal's structure and ground state.", "r²SCAN can give a metal moments that are too large, or that the real one lacks, and can choose the wrong order."], "values": {"plasma_frequency_eV": 3.28, "rms_fermi_velocity_1e5_m_per_s": 4.3, "resistivity_times_mean_free_path_1e-16_ohm_m2": 20.5, "lowest_plasma_frequency_eV": 2.78, "highest_plasma_frequency_eV": 3.51, "resistivity_times_mean_free_path_along_best_axis_1e-16_ohm_m2": 18.0, "resistivity_times_mean_free_path_along_worst_axis_1e-16_ohm_m2": 28.4}, "structure": {"cell": {"a": 4.111, "c": 10.577}, "sites": [["Sr", "2a", 0, 0, 0], ["Co", "2c", 0, 0.5, 0.25], ["Ni", "2d", 0, 0.5, 0.75], ["Ge", "4e", 0, 0, 0.3584]], "relaxed_in": "r²SCAN", "starting_structure": "a calculated one from the Open Quantum Materials Database"}, "ground_state": {"method": "r²SCAN", "program": "dft", "energy_above_hull_meV_per_atom": 0, "magnetic_order": "antiferromagnetic"}, "notes_on_the_results": {"notes": ["The plasma frequency is 3.51 eV in the ab plane and 2.78 along c, with a root mean square of 3.28. On their own k-mesh, these sums have 0.40 states per eV and atom at the Fermi level.", "The resistivity times λ is 18.0 × 10⁻¹⁶ Ω m² in the ab plane and 28.4 along c, with a harmonic mean of 20.5."]}, "run_times": {"this_property": ["r²SCAN single point with band energies, 5 runs (10 atoms, 576 k-points, spin-polarised): from 33 s (bands at 84 k-points) to 1.8 min (bands at 492 k-points) on 16 vCPUs (AMD EPYC), summing to 5.8 min.", "BoltzTraP2, band interpolation and Boltzmann transport, 3 runs (10 atoms, 10 bands): from 7 s (84 irreducible k-points) to 8 s (492 irreducible k-points) on 4 vCPUs (AMD EPYC), summing to 23 s.", "Together these used 94 vCPU-minutes."]}}